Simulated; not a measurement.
{"compound": "Lu(C14H26NO2)3", "formula": "C42H78LuN3O6", "g_per_mol": 896.1, "ligands_with_charges_guessed_from_their_bond_lengths": {"C14H26NO2": "COCCN=C(C=C([O-])C(C)(C)C)C(C)(C)C, bound 1 by 1 O, 2 by 1 N and 2 O in the start"}, "crystal": "This packing is hypothetical. The start is the measured structure of Er(C14H26NO2)3 (at 153 K, Nikki L. Edleman et al., 2002, doi:10.1021/ic020299h; COD 4318580), with its Er replaced by Lu. A real crystal of the compound, if there is one, may pack or join in another way, which would probably make it less volatile. As it's used here, it's in P2_1/c and is made of molecules, with 4 C42H78LuN3O6 in a primitive cell.", "method": "Plane-wave PAW DFT in VASP 6.6.1, at 520 eV, without spin–orbit coupling. rev-vdW-DF2 relaxed the crystal, with its cell and in its starting symmetry unless a mode at Γ proved clearly unstable, and the free molecule. r²SCAN-D4, r²SCAN+rVV10 and, in all but the dearest crystals, PBE0-D4 are single points on those structures. The compound is taken to stay this crystal and to evaporate whole: melting, other crystal forms, the loss of a ligand and decomposition weren't calculated, so a value doesn't show that it can be sublimed. Each molecule is in a cube that keeps it over 9 Å from its images, with a dipole correction. The crystal's k-mesh is 2×1×1 for its energies, in a primitive cell of 10.2×17.3×26.9 Å, and repeats over at least 10.5 Å for its relaxation. PBE0's exact exchange is cut off at 7 Å in both phases. No larger or smaller molecule was tried in the vapour. Its vibrations weren't calculated, so it has no vapour pressure, and the crystal's stability is untested.", "known_errors": ["In a check against measurements, rev-vdW-DF2 met our marks for enthalpies and temperatures, but missed our mark for changes between like compounds. They're mostly halides, carbonyls, cyclopentadienyls and β-diketonates, with no amide or alkoxide. Some vibrations, single points and gases' shapes were redone after its first scores.", "On 69 measured crystals the enthalpy's mean error was 13% in rev-vdW-DF2, 13% in r²SCAN-D4, 19% in r²SCAN+rVV10 and 11% in PBE0-D4, with biases of +8%, +3%, +17% and +3%. Part of that is the measurements', as two of one compound differ by 13% on average, in the 39 that have several. In rev-vdW-DF2 the change between 92 like pairs was off by 14 kJ/mol (81% of its mean size), with the right sign in 40 of the 53 changes of 10 kJ/mol or more.", "On 29, the kelvins at which a measured pressure is reached were off by 8%, 12%, 8% and 12%, in that order of methods, and the pressures by a mean 1.0, 1.6, 1.0 and 1.7 powers of ten. For the 16 metal-organics, hypothetical packings included, log10 of the calculated pressure over the measured one averaged +1.2, +1.9, +0.1 and +2.4, and 9 M(acac)3's entropies of sublimation were 12 to 20% too high, which r²SCAN+rVV10's high enthalpies offset.", "Hypothetical packings were off by 24% in 25 enthalpies and 15% in 6 temperatures, in rev-vdW-DF2. The worst temperature, ZrBr4's, was off by -44%.", "A second DFT program, our DFT code, repeated 44 early crystals' static energies on the same structures. It differed by a mean 1.5% in r²SCAN+rVV10, but was always lower in rev-vdW-DF2: by 4 to 7% for compounds with carbon, and by up to 18% for halides.", "In small crystals, 680 eV (six tested) or finer grids (five) moved the static energies by 0.6% at most. Another 3 Å on the least vacuum and the mesh's least repeat (eleven) moved them by up to 0.3%, or 2% in SbI3. A larger cell for the vibrations moved six crystals' entropies by up to 1.6%, and their lowest optical modes by up to 7%, but in 39 whose first cell had forces of over 0.04 eV/Å it moved the entropy by up to 6%, and in 17 of those a low mode by 10 to 58%. ", "For a random 30 early molecules of over 35 atoms, a longer search of the gas's shapes, from another seed, gained at most 0.6 kJ/mol (0.3% of the static energy). "], "spin": {"net_unpaired_electrons": "0", "about": "No other spin of the crystal's own molecule was calculated. The 4f shell of Lu is held in the core, and isn't counted."}, "sublimation": [{"change": "Lu(C14H26NO2)3, crystal → Lu(C14H26NO2)3, gas", "static_energy_kJ_per_mol": {"rev-vdW-DF2": 190.4, "r²SCAN-D4": 159.9, "r²SCAN+rVV10": 194.3, "PBE0-D4": 150.8, "range": "43.5 kJ/mol, 25% of their mean size"}, "enthalpy_at_298_K_kJ_per_mol_guessed_as_2RT_less": {"rev-vdW-DF2": 185.4, "r²SCAN-D4": 154.9, "r²SCAN+rVV10": 189.3, "PBE0-D4": 145.9, "range": "43.4 kJ/mol, 26% of their mean size"}}], "parts_of_the_first_static_energy_kJ_per_mol": {"parting_the_rigid_molecules_in_rev-vdW-DF2": 200.3, "their_relaxing_in_the_gas_in_rev-vdW-DF2": -9.9, "the_D4_term_of_r²SCAN-D4": 124.8, "the_D4_term_of_PBE0-D4": 186.2}, "in_rev-vdW-DF2": {"mean_bonds_Å": {"relaxed_crystal": {"Lu–O": 2.266, "Lu–N": 2.386}, "gas": {"Lu–O": 2.261, "Lu–N": 2.392}}, "crystal": {"density_g_per_cm3": 1.304, "short_contacts_between_molecules_Å": {"H···H": 2.06, "O···H": 2.46, "C···C": 3.31}, "space_group": "P2_1/c", "hall_symbol": "-P 2ybc", "cell_Å_and_degrees": [10.183, 26.904, 17.251, 90.0, 104.965, 90.0], "fractional_sites": "Lu 0.8651 0.6286 0.2874; O 0.6406 0.4474 0.3231; O 0.9911 0.5650 0.3201; O 0.0076 0.6846 0.3433; O 0.7344 0.6928 0.2589; O 0.6678 0.5795 0.2986; O 0.0116 0.6377 0.1958; N 0.8991 0.4665 0.2135; N 0.8353 0.6332 0.4189; N 0.7425 0.6177 0.1494; C 0.1205 0.4959 0.2963; C 0.9170 0.7158 0.4480; C 0.5550 0.6720 0.1456; C 0.0275 0.4755 0.2245; C 0.1007 0.5369 0.3395; C 0.9943 0.7196 0.3927; C 0.6132 0.6998 0.2142; C 0.8524 0.6720 0.4675; C 0.6216 0.6349 0.1102; C 0.5421 0.4103 0.3250; C 0.5501 0.5602 0.2409; C 0.1347 0.6650 0.2034; C 0.1615 0.4084 0.1830; C 0.1995 0.4963 0.1445; C 0.9838 0.4520 0.0776; C 0.1470 0.5605 0.4845; C 0.2676 0.6048 0.3954; C 0.3315 0.5179 0.4381; C 0.0426 0.7855 0.3023; C 0.2297 0.7500 0.4131; C 0.0587 0.8081 0.4452; C 0.6256 0.7867 0.2686; C 0.4011 0.7563 0.1850; C 0.5042 0.7194 0.3217; C 0.6632 0.6578 0.5398; C 0.8262 0.7252 0.5873; C 0.9127 0.6391 0.6098; C 0.5388 0.5594 0.0185; C 0.6107 0.6404 0.9623; C 0.3946 0.6329 0.0009; C 0.8356 0.4726 0.2787; C 0.7195 0.4354 0.2680; C 0.7876 0.5846 0.4371; C 0.8324 0.5893 0.1123; C 0.6523 0.5729 0.3791; C 0.9561 0.6213 0.1146; C 0.0923 0.4589 0.1570; C 0.2117 0.5542 0.4136; C 0.0796 0.7662 0.3893; C 0.5339 0.7408 0.2449; C 0.8132 0.6729 0.5492; C 0.5448 0.6167 0.0247; H 0.2221 0.4796 0.3122; H 0.9174 0.7481 0.4852; H 0.4524 0.6822 0.1136; H 0.4820 0.4235 0.3656; H 0.5910 0.3745 0.3476; H 0.4735 0.4040 0.2645; H 0.5294 0.5222 0.2587; H 0.5740 0.5594 0.1827; H 0.4615 0.5845 0.2379; H 0.2132 0.6408 0.1892; H 0.1674 0.6783 0.2653; H 0.1159 0.6970 0.1617; H 0.2388 0.4113 0.2408; H 0.2124 0.3947 0.1379; H 0.0856 0.3807 0.1895; H 0.2413 0.4840 0.0946; H 0.2845 0.5000 0.1986; H 0.1547 0.5335 0.1295; H 0.9330 0.4875 0.0562; H 0.9050 0.4257 0.0844; H 0.0319 0.4380 0.0314; H 0.0695 0.5899 0.4717; H 0.2251 0.5704 0.5395; H 0.0990 0.5256 0.4968; H 0.1864 0.6328 0.3811; H 0.3140 0.6017 0.3443; H 0.3465 0.6179 0.4482; H 0.4027 0.5312 0.4938; H 0.3885 0.5151 0.3919; H 0.2979 0.4803 0.4496; H 0.0605 0.7569 0.2608; H 0.1043 0.8186 0.2975; H 0.9345 0.7960 0.2830; H 0.2457 0.7177 0.3779; H 0.2628 0.7400 0.4773; H 0.2943 0.7805 0.4017; H 0.1185 0.8408 0.4371; H 0.0926 0.7969 0.5088; H 0.9513 0.8196 0.4321; H 0.6516 0.8032 0.2160; H 0.7204 0.7767 0.3131; H 0.5720 0.8152 0.2948; H 0.4200 0.7717 0.1296; H 0.3497 0.7851 0.2121; H 0.3300 0.7249 0.1681; H 0.6000 0.7077 0.3638; H 0.4356 0.6870 0.3081; H 0.4559 0.7479 0.3509; H 0.6391 0.6621 0.5982; H 0.6385 0.6194 0.5202; H 0.5944 0.6826 0.4967; H 0.7936 0.7238 0.6433; H 0.7612 0.7528 0.5479; H 0.9319 0.7388 0.6032; H 0.8891 0.6409 0.6686; H 0.9102 0.5998 0.5923; H 0.0179 0.6525 0.6178; H 0.4681 0.5449 0.0519; H 0.6356 0.5398 0.0407; H 0.4968 0.5488 0.9551; H 0.5550 0.6285 0.9015; H 0.7181 0.6305 0.9707; H 0.6048 0.6813 0.9649; H 0.3454 0.6169 0.9415; H 0.3830 0.6734 0.9962; H 0.3390 0.6190 0.0436; H 0.9083 0.4677 0.3385; H 0.7940 0.5105 0.2786; H 0.6547 0.4369 0.2053; H 0.7594 0.3969 0.2791; H 0.7785 0.5798 0.4986; H 0.8616 0.5566 0.4279; H 0.7901 0.5783 0.0495; H 0.8649 0.5549 0.1470; H 0.6237 0.5338 0.3860; H 0.5706 0.5979 0.3870; H 0.9273 0.6545 0.0757; H 0.0344 0.6002 0.0943"}, "gas": {"Lu(C14H26NO2)3": {"search": "The learned potential OrbMol-v2 relaxed 40 shaken starts, with any groups turned, and no other isomer tried. DFT relaxed the shape that it has in the crystal's start, and the potential's lowest. They ended within 0.3 kJ/mol.", "ligand_atoms_at_bonding_distance": "Lu has 2 N and 5 O", "dipole_D": 3.06, "structure_Å": "Lu 0.337 -0.059 0.239; O -4.101 1.942 -2.275; O -1.473 -1.178 0.185; O 1.201 -0.744 2.070; O 1.999 1.319 0.263; O -0.814 1.789 -0.860; O 1.226 -2.266 -0.311; N -2.893 -1.482 -2.707; N -0.649 1.387 1.849; N 1.254 -0.166 -1.984; C -2.978 -2.823 -0.645; C 1.029 1.127 3.526; C 2.692 1.740 -1.965; C -2.841 -2.613 -2.081; C -2.358 -2.138 0.373; C 1.621 -0.047 3.084; C 2.622 2.039 -0.605; C -0.164 1.742 3.025; C 2.118 0.609 -2.624; C -4.778 2.885 -3.091; C -0.691 2.362 -2.174; C 1.716 -3.330 0.513; C -4.206 -4.386 -3.162; C -1.931 -4.993 -2.292; C -2.152 -3.566 -4.333; C -2.946 -1.243 2.644; C -1.330 -3.139 2.428; C -3.769 -3.516 2.026; C 3.927 -0.965 2.812; C 2.325 -1.988 4.469; C 3.385 0.228 4.938; C 4.252 2.819 1.109; C 4.092 4.115 -1.033; C 2.190 4.153 0.603; C -1.018 4.155 3.265; C -0.024 3.083 5.233; C -2.193 2.210 4.468; C 1.274 0.461 -5.025; C 3.291 -0.945 -4.283; C 3.483 1.475 -4.645; C -3.230 -0.276 -1.989; C -3.881 0.701 -2.956; C -1.893 1.880 1.270; C 0.728 -1.429 -2.493; C -1.599 2.647 -0.002; C 1.365 -2.565 -1.709; C -2.760 -3.884 -2.961; C -2.616 -2.520 1.848; C 2.812 -0.669 3.835; C 3.306 3.285 -0.014; C -0.849 2.786 3.963; C 2.524 0.388 -4.116; H -3.553 -3.703 -0.357; H 1.471 1.566 4.410; H 3.293 2.411 -2.564; H -4.904 3.802 -2.500; H -5.774 2.510 -3.397; H -4.197 3.117 -4.006; H -1.695 2.617 -2.552; H -0.225 1.608 -2.813; H -0.055 3.263 -2.135; H 1.117 -4.243 0.346; H 1.623 -2.995 1.549; H 2.775 -3.535 0.274; H -4.690 -4.622 -2.200; H -4.211 -5.301 -3.778; H -4.809 -3.618 -3.671; H -1.858 -5.864 -2.963; H -2.374 -5.330 -1.344; H -0.908 -4.646 -2.074; H -1.109 -3.223 -4.233; H -2.714 -2.771 -4.839; H -2.157 -4.472 -4.961; H -2.103 -0.539 2.618; H -3.145 -1.501 3.698; H -3.843 -0.744 2.240; H -0.494 -2.428 2.372; H -1.058 -4.057 1.880; H -1.482 -3.405 3.488; H -3.940 -3.686 3.102; H -3.544 -4.494 1.572; H -4.705 -3.136 1.589; H 3.556 -1.602 1.998; H 4.766 -1.477 3.309; H 4.306 -0.033 2.364; H 1.910 -2.665 3.708; H 1.538 -1.795 5.217; H 3.162 -2.499 4.971; H 4.261 -0.264 5.391; H 2.656 0.409 5.744; H 3.715 1.201 4.540; H 5.054 2.177 0.709; H 3.691 2.248 1.863; H 4.719 3.690 1.597; H 4.911 3.535 -1.487; H 4.540 4.988 -0.531; H 3.444 4.493 -1.840; H 1.613 3.564 1.331; H 1.501 4.523 -0.176; H 2.626 5.028 1.115; H -1.437 4.878 3.983; H -1.679 4.145 2.391; H -0.038 4.537 2.938; H -0.572 3.824 5.837; H 0.962 3.512 4.997; H 0.118 2.188 5.856; H -2.667 2.931 5.154; H -2.913 1.978 3.673; H -2.012 1.278 5.027; H 0.867 1.485 -5.019; H 0.461 -0.217 -4.738; H 1.559 0.225 -6.063; H 3.693 -1.007 -5.307; H 2.680 -1.840 -4.121; H 4.142 -0.983 -3.585; H 3.703 1.259 -5.703; H 4.440 1.485 -4.102; H 3.039 2.480 -4.600; H -3.908 -0.472 -1.130; H -2.329 0.192 -1.560; H -3.223 0.858 -3.837; H -4.846 0.300 -3.328; H -2.509 2.515 1.919; H -2.507 1.004 0.996; H 0.878 -1.628 -3.562; H -0.365 -1.452 -2.323; H -2.539 2.898 -0.524; H -1.018 3.567 0.198; H 2.444 -2.656 -1.943; H 0.866 -3.526 -1.932"}}}, "run_times": ["r²SCAN single point on a molecule, to choose its spin, in VASP (130 atoms): 839 s on 32 vCPUs (AMD EPYC).", "rev-vdW-DF2 relaxation of a crystal and its cell in VASP, 5 runs (520 atoms): 9,479 to 11,539 s each on 32 vCPUs (AMD EPYC, Intel Xeon).", "single points on a crystal, up to r²SCAN+rVV10, in VASP (520 atoms): 5,287 s on 32 vCPUs (AMD EPYC).", "single points on a crystal, up to PBE0, in VASP (520 atoms): 34,802 s on 32 vCPUs (Intel Xeon).", "rev-vdW-DF2 single point on a molecule in its crystal's shape, in VASP (130 atoms): 467 s on 32 vCPUs (AMD EPYC).", "a search of a molecule's shapes, with the learned potential OrbMol-v2 (130 atoms): 1,673 s on 8 vCPUs (AMD EPYC).", "rev-vdW-DF2 relaxation of a molecule in VASP, 2 runs (130 atoms): 4,718 to 5,081 s each on 32 vCPUs (AMD EPYC, Intel Xeon).", "single points on a molecule, up to r²SCAN+rVV10, in VASP (130 atoms): 3,544 s on 32 vCPUs (AMD EPYC).", "single points on a molecule, up to PBE0, in VASP (130 atoms): 1,625 s on 32 vCPUs (Intel Xeon)."]}